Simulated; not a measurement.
{"fragment": "O", "formula": "O", "covered_by": "(MeCp)*, 3 in the cell, or 1.9 a nm²", "abbreviations": {"MeCp": "methylcyclopentadienyl, C6H7"}, "face": "Rh(111)", "about": "Part of a network of reactions for the thermal atomic layer deposition of Rh on itself. The slab was cut from the crystal at rev-vdW-DF2's lattice (a = 3.811 Å), and is 6.6 Å thick, with its lowest 50% of atoms held. In rev-vdW-DF2's tests of this slab with Cl, CO and an adatom, a finer k-mesh than the energies' moved an energy of adsorption by up to 0.01 eV (0.6%), a wider cell (where the site was the same) by 0.04 eV (2.1%), and more held layers by 0.06 eV (3.0%), where the percentages are of those energies' mean size. The clean slab has no moment in rev-vdW-DF2, but r²SCAN+rVV10 has a magnetic state that is 3 meV an atom lower, which isn't used.", "method": "Plane-wave PAW DFT in our DFT code. rev-vdW-DF2 made the structures and vibrations, from starts that learned potentials proposed, and r²SCAN+rVV10, optB88-vdW and RPBE are single points on those structures. optB88-vdW is close kin to rev-vdW-DF2, so their agreement shows little. RPBE has no dispersion, so it binds large fragments too weakly, to the slab and to each other. A star marks what is adsorbed. Energies are electronic, with no zero-point energy unless they say so. PET-MAD ran with D3 dispersion. The slab is Rh100, with its lowest 50 atoms held, in a cell of 1.57 nm² by 25 Å, with a dipole correction. Its k-mesh is 2×2 shifted for structures and 3×3 for energies, which are extrapolated from a Gaussian smearing of 0.2 eV. Each energy had a search for lower electronic states. rev-vdW-DF2's also tested for a magnet, and the other methods have spin only where it found one. In a bond or a structure the slab's atoms are marked (s) and the layer's (l), and z is from the slab's highest atom under the layer alone. Atoms count as bonded within 1.22 times the sum of their covalent radii plus 0.1 Å, and hollows of different stacking aren't told apart. Wavenumbers are with the slab held still, so by the reduced mass the stretch of a bond to one of its atoms is too low, by up to about half where that atom is much the lighter. The layer is held still too, so the stretch of a heavy atom's bond to one of its light atoms can be several times too low. The layer's copies are spectators, and whatever the equation names is added to them. Every structure has that same count, which stay whole on the slab but are arranged anew, and its energy is taken against the layer alone, as its own search arranged it, which needn't be the lowest way. What is added can squeeze the spectators into the rest of a small cell, which can cost more than on a wide face at this coverage. Only a metal atom that is added, bare or in a complex, may bond to spectators, and not if one of its ligands is their like. Any other bond to one counts as another species, and so as another step. Whether such a layer would form, or last at a process's temperature, isn't tested here.", "the_layer_alone_in_rev-vdW-DF2": {"copies_by_their_bonds": {"C to 1 Rh (×5)": 3}}, "known_errors": ["Against 9 binding energies of H, O and small molecules on Ru, Rh and Ir, derived from measurements, the mean absolute error was 0.33 eV (29% of the mean size) in rev-vdW-DF2, 0.49 (43%) in r²SCAN+rVV10, 0.33 (29%) in optB88-vdW and 0.29 (25%) in RPBE. In rev-vdW-DF2, all of them were too strong. RPBE's error is mostly that of NH₃ and two alkanes, which it binds too weakly or not at all. In rev-vdW-DF2, 7 differences between them of over 0.2 eV (0.61 on average) were 25% off, and 100% had the right sign. So rev-vdW-DF2 missed our pass mark (0.2 eV and 25%, with differences under 50% off and 85% right in sign). Trends between faces are barely tested. No measured case had a halogen, a precursor or a large ligand, or was on Mo or a compound.", "That check is of clean faces. Among spectators only two values were checked, water's binding among O on Ru and CO's barrier to burning among O on Rh (with 0.44 of a layer, against the measured 0.5), and the mean absolute error was 0.18 eV (20% of the mean size) in rev-vdW-DF2, 0.33 (37%) in r²SCAN+rVV10, 0.18 (21%) in optB88-vdW and 0.27 (30%) in RPBE. These are too few for a pass.", "A lower arrangement may exist. A fragment that is no step's reactant has seldom had such a start.", "Of 161 random states and tops on covered faces, a search twice as long from another seed found one lower by over 0.1 eV for 29 (18%), by 1.12 eV at most, and only a higher one for 25. It found one for 1 of the 2 that had none.", "In 14 random cases with no spin in the narrower cells, VASP's r²SCAN+rVV10 gave the saddles' heights over their two ends within 0.008 eV of this program's on average (1.0% of their mean size), and 0.04 eV at worst."], "search": "The learned potential PET-MAD relaxed 73 starts, and then 32 changes to the lowest. Some were set aside, as a spectator broke up (5 starts); it bonded to a spectator (1 start). Another learned potential relaxed the lowest again. DFT relaxed 4 of the proposed structures.", "reaction": "H2O(g) → O* + H2(g)", "its_energy_eV": {"covered": {"rev-vdW-DF2": 0.22, "r²SCAN+rVV10": 0.21, "optB88-vdW": 0.16, "RPBE": 0.57, "range": "0.41 eV, 141% of their mean size (0.06 eV without RPBE)", "signs": "agree"}, "clean": {"rev-vdW-DF2": 0.21, "r²SCAN+rVV10": 0.17, "optB88-vdW": 0.16, "RPBE": 0.61}}, "rise_from_the_clean_face_eV": {"rev-vdW-DF2": 0.0, "r²SCAN+rVV10": 0.04, "optB88-vdW": 0.0, "RPBE": -0.04, "range": "0.08 eV, of values near zero (0.04 eV without RPBE)", "signs": "differ, but only by RPBE's"}, "in_rev-vdW-DF2": {"bonded": "O to 3 Rh", "bonded_on_the_clean_face": "O to 3 Rh", "bonds_to_the_slab_Å": {"O1–Rh(s)": [2.0, 2.01, 2.02]}, "bader_charge_e": -0.79, "work_function_eV": {"the_layer_alone": 3.85, "with_it": 4.0}, "wavenumbers_cm-1": "332 348 479", "to_the_nearest_spectators_Å": ["O1–H(l) 2.47", "O1–H(l) 3.01", "O1–H(l) 4.30"], "structure_Å": "O1 0.00 0.00 1.12; Rh(s) 0.00 -1.57 -0.14; Rh(s) -1.33 0.81 -0.16; Rh(s) 1.35 0.78 -0.14; H(l) -1.18 -1.48 2.70; H(l) 1.98 1.66 2.67; H(l) 3.12 -2.55 2.64"}, "notes": ["Some of the clean face's values are from a cell of another width."], "run_times": ["a search for a fragment's layers with the learned potential PET-MAD (191 atoms): 3,828 s on 16 vCPUs (AMD EPYC).", "anneals by molecular dynamics, and relaxations with a learned potential, and not DFT (139 atoms): 109 s on one shared H100.", "relaxations with a learned potential, and not DFT, 2 runs (139 to 140 atoms): 1 to 2 s each on one shared H100.", "rev-vdW-DF2 relaxation of a slab in our DFT code, 9 runs (139 to 140 atoms): 171 to 465 s each on 16 vCPUs (AMD EPYC, Intel Xeon).", "a run of our DFT code that needed more memory (139 atoms): 1,418 s on 16 vCPUs (AMD EPYC).", "rev-vdW-DF2 single point on a slab in our DFT code, with a search for lower electronic states (139 atoms): 635 s on 32 vCPUs (AMD EPYC).", "a search for a fragment's poses with the learned potential PET-MAD (101 atoms): 51 s on 16 vCPUs (AMD EPYC).", "a search for a fragment's poses among spectators with the learned potential PET-MAD (140 atoms): 287 s on 16 vCPUs (AMD EPYC).", "rev-vdW-DF2 single point on a slab in our DFT code, with a search for lower electronic states, 3 runs (139 to 140 atoms): 92 to 1,417 s each on 16 vCPUs (AMD EPYC, Intel Xeon).", "r²SCAN+rVV10 single point on a slab in our DFT code, with a search for lower electronic states, 2 runs (139 to 140 atoms): 601 to 1,041 s each on 16 vCPUs (Intel Xeon).", "optB88-vdW single point on a slab in our DFT code, with a search for lower electronic states, 2 runs (139 to 140 atoms): 182 to 456 s each on 16 vCPUs (Intel Xeon).", "RPBE single point on a slab in our DFT code, with a search for lower electronic states, 2 runs (139 to 140 atoms): 92 to 117 s each on 16 vCPUs (AMD EPYC).", "rev-vdW-DF2 force constants of an adsorbate by finite differences in our DFT code (140 atoms): 413 s on 16 vCPUs (Intel Xeon)."]}